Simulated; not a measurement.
{"formula": "Sr2LaIr", "space_group": "Amm2", "property": "optical response and colour of a metal", "method": {"name": "r²SCAN+rVV10", "program": "dft", "known_error": "In our tests on 21 metals, its reflectance near 633 nm missed the measured one by 4 percentage points in the median, but by 19 to 28 in copper, TiN and AuAl₂, and in an earlier test by 38 in VN."}, "notes": ["The spectrum is that of independent particles, without local fields or spin–orbit coupling. The free electrons' damping isn't calculated, but taken as 0.1 eV. The transitions between bands are smeared by 0.1 eV, and their lifetimes, which would smooth peaks and dips, are left out.", "A reflectance is a flat surface's at normal incidence, and the colour is that of its mirror reflection in daylight. They and ε are means over polarisations. The film is free-standing and has that mean ε, and the sunlight is AM1.5G. The sphere is far smaller than the wavelength, and a value for a range is a mean over photon energy.", "Local fields would change ε most for light polarised perpendicular to its layers. r²SCAN+rVV10 misplaces the f levels of La, so the transitions from or to them are unreliable.", "The lowest plasmon is taken as the first energy at which ε₁ rises through zero with an ε₂ under 2, or under 5 if that zero is sharp. The strongest peak of energy loss can lie far higher. Over 8 eV ε₁ often grazes zero, so the plasmon can be many eV wide, and another zero could have counted. Its energy hasn't been tested against measurement."], "structure": {"cell": {"a": 3.905, "b": 4.282, "c": 17.854}, "sites": [["Sr", "2a", 0, 0, 0], ["Sr", "2b", 0.5, 0, 0.3171], ["La", "2a", 0, 0, 0.6649], ["Ir", "2b", 0.5, 0, 0.1436]], "relaxed_in": "r²SCAN+rVV10", "starting_structure": "a calculated one from the Alexandria database"}, "values": {"unscreened_plasma_energy_of_free_electrons_eV": 2.37, "least_unscreened_plasma_energy_over_polarisations_eV": 1.74, "polarisation_of_plasmon_and_onset": "along b", "lowest_plasmon_eV": 9.94, "interband_onset_eV": null, "reflectance_percent": {"450 nm": 50, "550 nm": 53, "633 nm": 55, "650 nm": 54}, "permittivity_at_633_nm": {"ε1": -1.8, "ε2": 15}, "interband_ε2": {"0.5 eV": 67, "0.75 eV": 45, "1 eV": 25, "1.25 eV": 19, "1.5 eV": 16, "2 eV": 15, "3 eV": 7.5, "5 eV": 4.1}, "plasmonic_quality_−ε1/ε2_at_633_nm": 0.11, "colour_CIELAB": {"L*": 78, "a*": 1, "b*": 4, "C*": 4}, "sunlight_absorbed_by_an_opaque_piece_percent": 45, "daylight_through_a_10_nm_film_percent": 33, "width_of_hyperbolic_range_eV": 0.0, "absorption_of_a_small_sphere_in_water_um2_per_um3": {"400 to 700 nm": 26, "700 to 1350 nm": 7.4}, "mean_interband_ε2_from_800_to_2500_nm": 32}, "ground_state": {"method": "r²SCAN+rVV10", "program": "dft", "energy_above_hull_meV_per_atom": 85, "magnetic_order": "none"}, "notes_on_the_results": {"notes": ["The free electrons' plasma energy is 2.37 eV (2.5 along a, 2.7 along b and 1.7 along c). The plasmon is given for light polarised along b, where the crystal conducts best. That polarisation's ε₁ first rises through zero at 0.33 eV, but with an ε₂ of 70 that is too damped to count as a plasmon. The lowest zero that is sharp, or has little loss, is the plasmon at 9.94 eV. By axis, the lowest plasmons are: none under 8 eV (a zero at 0.29 eV is too damped) along a, none under 8 eV (a zero at 0.33 eV is too damped) along b and 6.34 eV (a zero at 0.15 eV is too damped) along c.", "Up to 8 eV, the mean ε₂ of the transitions between bands has a local peak of 68 at 0.5 eV. For light polarised along b, the ε₂ of the transitions between bands is already over 1 at 0.3 eV, the lowest energy that is looked at, so no onset is given. A clear window, in which it stays under 1 just above the plasmon, is looked for only where the plasmon lies under 5 eV.", "At 633 nm, by axis, ε is 1.9 + 19i along a, −0.71 + 19i along b and −6.5 + 9.0i along c. Depending on the polarisation, it reflects 51% along a, 53% along b and 60% along c, a contrast of 9 points.", "The absorption of a small sphere of it in water has no strong, clear peak between 0.5 and 5 eV, but rises to 106 μm² per μm³ by 5 eV. The sphere's plasmon needs ε₁ near −3.5 and a small ε₂.", "From 1.06 eV to 2.09 eV, ε₁ is negative for one polarisation and positive for another, and that is the widest of several such stretches. But to count as hyperbolic it has to be larger in size than ε₂ in both, and no such range is 0.05 eV wide. Within that stretch it comes nearest at 1.78 eV, where ε is 3.6 + 17i along a, 1.7 + 18i along b and −5.9 + 13i along c."]}, "run_times": {"this_property": ["r²SCAN+rVV10 single point with independent-particle optics (4 atoms, 432 k-points, 216-point k-mesh for the optics, 92 bands, k·p interpolation between the k-points): 55 s on 4 vCPUs (AMD EPYC)."]}}